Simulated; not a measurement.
{"series": "SiHCl3* → SiCl3* + H* on C54-TiSi₂(111)", "what_changes": "the layer that covers the face", "about": "These values are gathered from the members' own records, and the series may have further members that aren't given here. A pair of members is compared in the methods that have both. The methods disagree on it if two put it in opposite orders, each by more than any stated margin, and it's otherwise too close to tell if one is within that margin. Signs are counted likewise. A percentage is null where the mean size is within the margin. Agreement between methods doesn't show that they're right.", "quantities": [{"quantity": "the top above the free molecule, in eV", "methods_and_checks": ["Plane-wave PAW DFT. rev-vdW-DF2 made the structures and vibrations, from starts that learned potentials proposed, and r²SCAN+rVV10, optB88-vdW and RPBE are single points on those structures. optB88-vdW is close kin to rev-vdW-DF2, so their agreement shows little. RPBE has no dispersion, so it binds large fragments too weakly, to the slab and to each other. A star marks what is adsorbed. Energies are electronic, with no zero-point energy unless they say so. PET-MAD ran with D3 dispersion. A covered cell keeps its whole layer, and no barrier to getting through that is counted. Against 15 barriers of small molecules on Ru, Rh, Ir and NiAl, derived from measurements (three are those of functionals that match molecular beams, one of them RPBE), the mean absolute error was 0.41 eV (46% of the mean size) in rev-vdW-DF2, 0.50 (55%) in r²SCAN+rVV10, 0.35 (39%) in optB88-vdW and 0.16 (18%) in RPBE. On average rev-vdW-DF2 put the 7 from the gas 0.56 eV (77%) too low, the 5 splittings on the surface 0.29 eV (31%) too low and the 3 recombinations 0.28 eV (22%) too high. In rev-vdW-DF2, 29 differences between them of over 0.2 eV (0.87 on average) were 58% off, and 86% had the right sign. So rev-vdW-DF2 missed our pass mark (0.2 eV and 25%, with differences under 50% off and 85% right in sign). RPBE met it. Trends between faces are barely tested. No measured case had a halogen, a precursor or a large ligand, or was on Mo or a silicide. That check is of clean faces. Among spectators only two values were checked, water's binding among O on Ru and CO's barrier to burning among O on Rh (with 0.44 of a layer, against the measured 0.5), and the mean absolute error was 0.18 eV (20% of the mean size) in rev-vdW-DF2, 0.33 (37%) in r²SCAN+rVV10, 0.18 (21%) in optB88-vdW and 0.27 (30%) in RPBE. These are too few for a pass."], "members": [{"member": "N(CH3)2*, 5 in the cell, or 3.7 a nm²", "note": "The reactants are still whole on both sides of this saddle, so it only changes how they're bound. Its own record lists doubts. ", "rev-vdW-DF2": 0.72, "r²SCAN+rVV10": 0.76, "optB88-vdW": 0.5, "RPBE": 2.16}, {"member": "(Cp)*, 7 in the cell, or 3.9 a nm² (Cp is cyclopentadienyl, C5H5)", "note": "The saddle's mode hardly changes the reacting Si–H distance, so it's mainly another motion, such as a turn, a slide or an approach to the slab. Its own record lists doubts. ", "rev-vdW-DF2": 1.38, "r²SCAN+rVV10": 1.49, "optB88-vdW": 1.15, "RPBE": 2.51}, {"member": "I*, 8 in the cell, or 5.9 a nm²", "note": "Its own record lists doubts. ", "r²SCAN+rVV10": 1.18, "optB88-vdW": 1.09, "RPBE": 3.0}, {"member": "Br*, 12 in the cell, or 8.8 a nm²", "note": "Its own record lists doubts. ", "r²SCAN+rVV10": 1.48, "optB88-vdW": 1.17, "RPBE": 2.42}, {"member": "Si*, 12 in the cell, or 8.8 a nm²", "note": "Its own record lists doubts.", "rev-vdW-DF2": 0.51, "r²SCAN+rVV10": 0.55, "optB88-vdW": 0.48, "RPBE": 1.41}, {"member": "Cl*, 14 in the cell, or 10.3 a nm²", "note": "Its own record lists doubts. ", "r²SCAN+rVV10": 1.54, "optB88-vdW": 1.08, "RPBE": 2.04}, {"member": "F*, 18 in the cell, or 13.2 a nm²", "note": "Its own record lists doubts. ", "r²SCAN+rVV10": 1.1, "optB88-vdW": 0.97, "RPBE": 2.34}]}]}